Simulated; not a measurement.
{"formula": "KCoUN3", "space_group": "P2_1/m", "property": "magnetic ground state among collinear orders", "method": {"name": "r²SCAN", "program": "dft", "known_error": "On insulators without a U in our tests, it told rightly whether a magnet has a net moment or is an antiferromagnet in 124 of 135, missed measured ordered moments by 0.4 μB on average, and gave an order to 9 of 22 that really have none. Its competing phases and elements may have used any of our builds. Put on one zero, their energies agreed within 0.13 meV per atom in nine of ten, but about one magnetic run in fifty ended in another state."}, "notes": ["The moments are spins alone, and a site's is that within a sphere whose radius is about 0.4 of its atom's shortest bond.", "A label such as N3 counts that element's sites, in the structure's order.", "The values with spin–orbit coupling rest on a further run, with no atom moved and the spins started along c. All the others leave it out.", "In our tests against measurement, r²SCAN bound U₂N₃ too strongly, by 0.12 to 0.15 eV per atom, though it had UN's formation energy right.", "r²SCAN puts the magnetic metals Cr, Fe and Co too low in energy beside many of their compounds, so this crystal's energy above the hull may be too high."], "caution": "Some of these results are doubtful; see the notes after them.", "structure": {"cell": {"a": 7.637, "b": 3.485, "c": 7.941, "beta": 106.06}, "sites": [["K", "2e", 0.2008, 0.25, 0.2315], ["Co", "2e", 0.0732, 0.25, 0.6002], ["U", "2e", 0.6708, 0.25, 0.1541], ["N", "2e", 0.1653, 0.25, 0.857], ["N", "2e", 0.5185, 0.25, 0.8679], ["N", "2e", 0.8404, 0.25, 0.4388]], "relaxed_in": "r²SCAN", "starting_structure": "a calculated one from the Alexandria database"}, "values": {"magnetic_order": "antiferromagnetic", "kind_of_order_is_decided_in_this_method": true, "net_moment_μB_per_formula_unit": 0.0, "site_moments_μB": {"Co": [1.59, -1.59], "U": [0.13, -0.13], "N3": [0.1, -0.1]}, "with_spin_orbit": {"sizes_of_spin_moments_μB": {"Co": 1.59}}, "without_it_on_the_same_k_points": {"sizes_of_spin_moments_μB": {"Co": 1.59}}, "list_of_orders": [{"order": "the ground state's order (spins opposed in half of the Co–Co pairs at 2.42 Å, all at 3.49 Å, 1/4 at 6.97 Å and half at 7.33 Å)", "energy_meV_per_magnetic_atom": -96}, {"order": "parallel spins (1.2 μB on Co)", "energy_meV_per_magnetic_atom": 0}, {"order": "spins opposed in none of the Co–Co pairs at 2.42 Å, none at 3.49 Å, half at 6.97 Å and all at 7.33 Å (1.2 μB on Co)", "energy_meV_per_magnetic_atom": 0.0}, {"order": "spins opposed in none of the Co–Co pairs at 2.42 Å, none at 3.49 Å, none at 6.97 Å and all at 7.33 Å (1.2 μB on Co)", "energy_meV_per_magnetic_atom": 1.0}, {"order": "spins opposed in all of the Co–Co pairs at 2.42 Å, none at 3.49 Å, none at 6.97 Å and none at 7.33 Å (0.8 to 1.5 μB on Co)", "energy_meV_per_magnetic_atom": 81}]}, "ground_state": {"method": "r²SCAN", "program": "dft", "energy_above_hull_meV_per_atom": 79}, "notes_on_the_results": {"notes": ["By their coarse meshes of k-points, the list's energies can be several meV off.", "Spins are opposed in half of the Co–Co pairs at 2.42 Å and in all at 3.49 Å. The spins form alternating (012) layers, 2.6 Å apart.", "This is the lowest state found from 23 collinear starts. The list's distances and energies, per Co, are from rougher runs with fewer k-points, on one structure close to the final one. With the two compared states relaxed and with the full k-points, this state lies 79 meV per Co below parallel spins. The list leaves out further states, from +81 up. In the list, the states at 0, 0.0, +1.0 and +81 are metals.", "In its magnetic order, a distortion shifts atoms by up to 0.01 Å, which is averaged out in the structure that is given. Before that averaging, Co has 4 N at 1.88 to 1.96 Å.", "Without a U, the gap in r²SCAN of a compound with moments on an open d shell can be several times too narrow."]}}